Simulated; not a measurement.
{"material": "amorphous Ge₁₈As₉Te₇₃", "family": "infrared chalcogenide glasses", "design": {"base": "Te", "second": "Ge", "second_percent": 18, "third": "As", "third_percent": 9, "fourth": null, "fourth_percent": 0}, "nominal_atomic_percent": {"As": 9.0, "Ge": 18.0, "Te": 73.0}, "method": "One cell of this glass, which learned potentials quenched from the melt and DFT then relaxed. One cell's values scatter about the glass's. The melts were cooled under a load, which was chosen to bring six trial glasses near their measured densities. So fast a quench leaves more disorder than a real glass has, and the composition may really crystallise or unmix. VASP then calculated the cells in r²SCAN+rVV10 at one k-point, without spin. A cell counts as relaxed if no force is over 0.15 eV/Å. A learned potential proposes how the ions follow a strain or a field, and directions in which it slides are pinned. That can leave one cell's modulus a fifth too high. The moduli are Voigt's averages, an upper bound. Neighbours are counted within 0.4 Å of the sum of their covalent radii but not across four-membered rings, and their means are over the atoms. The mean bond length averages each kind of bond's median. The formation energy is from the elements' crystals and molecules, whose runs had their own cutoff and k-meshes, with no correction. The electrons' responses are plain r²SCAN's. The spectrum is of independent electrons on a finer mesh, with the empty bands raised by HSE06's shift. Tauc's line is fitted where α is 100,000 to 400,000 per cm. The index is at 1550 nm, from that spectrum alone. The index leaves out the defects' absorption, below the Tauc gap or under 0.25 eV in r²SCAN. A nearly gapless cell's index can be a fifth from the others'.", "check_against_measurements": {"summary": "Against measurements on chalcogenide films and glasses, this method's mean error, and its root-mean-square error in a change, were: density 3% low and 4% (32 cases, and 1 with no value); Young's modulus 14% low and 20% (32 cases); index 7% high and 11% (18 cases); dielectric constant κ 4% high and 24% (8 cases, and 2 with no value); Tauc gap 22% low and 29% (27 cases). Over amorphous materials of all sorts, they were 1% high and 2% for 50 bond lengths, and 1% high and 13% for 53 coordination numbers. Between like materials the Tauc gap did no better than predicting no change. There were too few cases to judge dielectric constant κ. No formation energy or thermal conductivity was compared.", "properties": {"density": {"bar": "met", "least_change_taken_as_resolved": "10%"}, "Young's modulus": {"bar": "missed, with an error in a change of 20%, against a bar of 13% and 44% for predicting no change", "least_change_taken_as_resolved": "22%"}, "refractive index": {"bar": "missed, with an error in a change of 11%, against a bar of 3.5% and 22% for predicting no change", "least_change_taken_as_resolved": "13%"}, "mean bond length": {"bar": "missed, with an error in a change of 2.7% among films, against a bar of 2% and 22% for predicting no change", "least_change_taken_as_resolved": "4%"}, "mean coordination number": {"bar": "missed, with an error in a change of 13% (15% among films), against a bar of 10% and 69% for predicting no change", "least_change_taken_as_resolved": "17%"}}, "failed": {"Tauc gap, between like materials": "an error in a change of 29%, against a bar of 9% and 24% for predicting no change"}}, "atoms_in_the_cell": {"As": 8, "Ge": 18, "Te": 72}, "density_g_per_cm3": 5.483, "youngs_modulus_gpa": 20.517, "mean_coordination": 2.571, "mean_bond_length_angstrom": 2.724, "formation_energy_ev_per_atom": 0.086, "bulk_modulus_gpa": 15.744, "shear_modulus_gpa": 7.997, "failures": [], "structure_from_the_learned_potential": {"cubic_cell_side_angstrom": 14.89, "positions_angstrom": {"As": [[4.811, 8.257, 2.441], [2.559, 2.762, 2.55], [11.51, 8.395, 10.917], [10.173, 7.871, 12.939], [8.076, 14.264, 5.388], [11.839, 2.475, 4.258], [9.461, 14.738, 7.428], [14.116, 3.235, 3.498]], "Ge": [[10.02, 11.457, 4.822], [8.573, 5.679, 9.457], [13.981, 14.169, 10.426], [9.665, 11.358, 13.811], [2.116, 9.367, 8.185], [12.213, 13.735, 14.196], [5.209, 7.313, 10.968], [3.702, 11.216, 11.373], [1.631, 7.343, 11.731], [14.268, 5.407, 0.029], [14.875, 3.351, 11.466], [1.369, 2.299, 0.382], [13.081, 6.767, 11.838], [14.195, 1.364, 7.128], [7.298, 1.853, 10.148], [8.771, 0.376, 13.287], [7.381, 14.554, 8.877], [8.373, 3.372, 3.209]], "Te": [[1.453, 14.738, 7.129], [1.733, 14.517, 9.841], [9.693, 2.719, 10.19], [13.92, 6.954, 3.753], [1.247, 5.974, 2.121], [5.324, 2.283, 6.593], [7.213, 8.131, 9.509], [11.049, 6.72, 8.944], [3.442, 6.08, 5.222], [14.657, 3.899, 6.611], [9.837, 2.138, 14.878], [7.23, 12.53, 10.563], [8.042, 13.182, 14.657], [9.308, 10.934, 9.05], [4.16, 8.952, 12.752], [4.806, 12.235, 3.127], [12.16, 6.843, 1.48], [5.136, 14.526, 7.495], [4.552, 1.083, 2.801], [9.924, 13.869, 3.618], [5.01, 10.472, 0.938], [13.668, 2.509, 0.935], [13.86, 11.736, 0.123], [12.623, 0.1, 5.482], [13.168, 1.645, 9.477], [0.87, 1.202, 3.84], [8.047, 7.851, 3.178], [1.188, 11.593, 12.027], [8.67, 5.432, 6.272], [8.13, 8.454, 6.226], [4.104, 11.046, 8.841], [7.984, 6.311, 0.729], [5.211, 6.379, 0.622], [1.089, 7.17, 6.156], [12.531, 10.872, 3.954], [13.202, 9.035, 7.504], [11.011, 12.618, 7.722], [13.742, 13.201, 2.495], [3.331, 6.768, 9.276], [1.625, 12.552, 3.105], [5.795, 3.873, 9.419], [1.257, 10.035, 4.257], [11.054, 10.609, 1.032], [4.536, 14.461, 0.395], [4.667, 10.47, 5.258], [2.289, 8.544, 1.509], [6.467, 1.451, 12.56], [1.784, 14.777, 14.295], [11.829, 4.085, 6.336], [0.189, 11.063, 6.791], [5.808, 5.02, 12.087], [0.471, 9.458, 10.387], [7.096, 11.118, 6.502], [6.697, 5.102, 4.324], [14.028, 0.419, 12.88], [2.653, 3.357, 7.663], [8.164, 9.525, 12.731], [11.414, 12.182, 12.087], [8.577, 10.549, 2.471], [14.528, 7.962, 13.699], [8.21, 2.015, 5.578], [10.733, 4.519, 2.328], [7.264, 2.034, 1.247], [11.95, 4.661, 12.863], [1.848, 4.221, 13.569], [11.709, 8.348, 5.258], [2.398, 2.494, 10.304], [9.193, 5.486, 12.29], [5.335, 7.344, 7.175], [4.82, 13.425, 12.136], [14.736, 5.803, 10.061], [10.334, 0.095, 11.172]]}}, "structure_relaxed_by_dft": {"cubic_cell_side_angstrom": 14.978, "positions_angstrom": {"As": [[4.783, 8.323, 2.525], [2.642, 2.736, 2.647], [11.651, 8.29, 11.003], [10.257, 7.759, 12.968], [8.124, 14.324, 5.33], [12.004, 2.214, 4.523], [9.485, 14.926, 7.342], [14.19, 3.208, 3.691]], "Ge": [[10.176, 11.695, 4.924], [8.633, 5.592, 9.57], [14.21, 14.29, 10.618], [9.704, 11.3, 13.889], [2.049, 9.453, 8.276], [12.319, 13.687, 14.442], [5.069, 7.424, 10.898], [3.732, 11.328, 11.485], [1.607, 7.324, 11.758], [14.366, 5.266, 0.015], [14.924, 3.334, 11.676], [1.39, 2.207, 0.522], [13.165, 6.624, 11.948], [14.469, 1.434, 7.378], [7.319, 1.824, 10.13], [8.787, 0.31, 13.27], [7.482, 14.625, 8.866], [8.205, 4.615, 2.166]], "Te": [[1.593, 14.861, 7.418], [1.934, 14.845, 10.187], [9.728, 2.75, 10.088], [13.763, 7.127, 3.689], [1.058, 6.008, 2.186], [5.56, 2.168, 6.422], [7.177, 8.172, 9.492], [10.999, 6.74, 8.988], [3.13, 5.857, 5.343], [14.739, 3.991, 6.751], [10.003, 2.009, 14.823], [7.296, 12.563, 10.554], [8.064, 13.18, 14.646], [9.384, 11.083, 8.947], [4.235, 9.038, 12.782], [4.795, 12.238, 3.426], [11.877, 6.782, 1.605], [5.362, 14.488, 7.309], [4.538, 0.93, 2.873], [10.079, 14.067, 3.613], [4.882, 10.612, 1.134], [13.772, 2.355, 1.111], [14.033, 11.696, 0.265], [12.973, 0.043, 5.701], [13.3, 1.667, 9.682], [0.961, 1.277, 4.037], [7.987, 8.182, 3.347], [1.209, 11.601, 12.151], [8.994, 5.475, 5.972], [8.31, 8.453, 6.256], [4.009, 11.131, 8.925], [7.865, 6.67, 0.51], [5.126, 6.52, 0.598], [0.933, 7.321, 6.211], [12.606, 10.982, 3.928], [13.351, 9.197, 7.51], [11.143, 12.891, 7.83], [13.876, 13.27, 2.566], [3.211, 7.018, 9.125], [1.78, 12.66, 3.221], [5.73, 3.735, 9.277], [1.312, 10.096, 4.23], [11.132, 10.658, 1.128], [4.611, 14.527, 0.404], [4.729, 10.204, 5.388], [2.262, 8.489, 1.536], [6.537, 1.497, 12.583], [1.829, 14.783, 14.467], [11.89, 3.851, 6.574], [14.96, 11.267, 6.577], [5.544, 5.099, 11.903], [0.397, 9.52, 10.512], [7.089, 11.086, 6.774], [6.746, 5.162, 4.376], [14.061, 0.389, 13.127], [2.792, 3.895, 7.293], [8.245, 9.389, 12.668], [11.447, 12.345, 12.204], [8.645, 10.823, 2.63], [14.616, 7.828, 13.783], [8.099, 1.946, 5.157], [10.819, 4.346, 2.349], [7.591, 2.23, 1.261], [12.135, 4.447, 12.945], [1.762, 4.242, 13.871], [11.649, 8.519, 5.414], [2.363, 2.569, 10.501], [9.318, 5.358, 12.234], [5.631, 7.451, 7.115], [4.931, 13.536, 12.152], [14.845, 5.71, 10.176], [10.432, 0.089, 11.208]]}}, "run_times": ["melt and quench on a learned NEP in LAMMPS, and an anneal on PET-MAD-S 1.6, 6 runs (97 to 102 atoms): 706 to 1,579 s each on 4 vCPUs (AMD EPYC, Intel Xeon).", "r²SCAN+rVV10 relaxation in VASP, 6 runs (97 to 102 atoms): 1,067 to 2,836 s each on 16 vCPUs (AMD EPYC, Intel Xeon).", "r²SCAN response to a field in VASP, 3 runs (97 to 102 atoms): 2,185 to 7,547 s each on 16 vCPUs (AMD EPYC, Intel Xeon).", "r²SCAN+rVV10 elastic constants in VASP, 6 runs (97 to 102 atoms): 783 to 1,261 s each on 16 vCPUs (AMD EPYC, Intel Xeon).", "HSE06 levels in VASP, 4 runs (97 to 102 atoms): 203 to 352 s each on 16 vCPUs (AMD EPYC, Intel Xeon).", "r²SCAN optical spectrum in VASP, 4 runs (97 to 102 atoms): 565 to 799 s each on 16 vCPUs (AMD EPYC, Intel Xeon).", "r²SCAN+rVV10 force constants in VASP, 2 runs (102 atoms): 813 to 1,232 s each on 16 vCPUs (AMD EPYC).", "r²SCAN response to a field in VASP, with no result: 8,892 s on 16 vCPUs (AMD EPYC)."]}